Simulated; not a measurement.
{"material": "amorphous Be₀.₅Lu₀.₅O₁.₀₇N₀.₁₂ on GaN", "family": "amorphous insulators on GaN and silicon carbide", "design": {"channel": "GaN", "host": "Lu", "guest": "Be", "share": 0.5, "nitrogen": 0.1}, "what": "one periodic stack of amorphous Be₀.₅Lu₀.₅O₁.₀₇N₀.₁₂ and GaN(0001), with two interfaces", "formula": "Be28Ga120Lu28H18N128O67", "method": "Quenched from the melt with the learned potential PET-MAD, and partly relaxed in r²SCAN with the channel's inner planes held. The barriers use this stack's line-up, HSE06 edges for the channel, and dielectric-dependent PBE0 edges for the vibrating glass. The channel is two mirrored halves, whose backs are capped with hydrogen and face each other across a gap.", "check_against_measurements": {"summary": "Barriers for holes were compared with 18 photoemission values from three groups, mostly of simple oxides on GaN. A change of insulator within one group's values was 0.63 eV off, against 1.03 eV for predicting no change, but among the metal oxides alone it was hardly better than predicting no change. Barriers for electrons failed the same check (1.6 eV off, no better than no change), and oxynitrides, the interface's own dipole and the other properties are unchecked.", "properties": {"barrier for holes": {"bar": "missed, with an error in a change of 0.63 eV, where 0.5 was allowed and predicting no change gives 1.03", "least_change_taken_as_resolved": "0.65 eV"}}, "failed": {"barrier for electrons": "an error in a change of 1.63 eV, against a bar of 0.50 and 1.60 for predicting no change"}}, "known_limit": "Against 12 measured cases on GaN and SiC, ten of this method's conduction edges were within about 0.8 eV, as often high as low. MgO's was about 3 eV too low, and that of an oxide of Al and Ti 1.5 eV too high. So a change in the barrier for electrons between insulators was no better than predicting none.", "caveats": ["By our own rule, a cell is partly crystallised if its cations' strongest Bragg peak is over half a perfect crystal's. Glassy ones have 0.15 to 0.4 of it, and some lie between.", "The hybrid's gaps of these glasses can miss those of real films by about 2 eV either way. Silica's is 9.9 eV against a measured 8.9 (Afanas'ev and Stesmans, 2000), and MgO's barriers on GaN are 2.3 eV for holes and 0.1 for electrons, against a measured 1.2 and 2.8 (Supardan and colleagues, 2019)."], "quench_ps": 13.8, "partly_crystallised": false, "strongest_bragg_peak_of_the_cations": 0.178, "barriers_ev": {"electrons": 1.953, "holes": 0.275}, "r2scan_gap_at_one_k_point_ev": 1.62, "largest_force_left_ev_angstrom": 0.102, "structure_from_learned_potential": {"lattice_angstrom": [[9.567, 5.524, 0.0], [-9.567, 5.524, 0.0], [0.0, 0.0, 44.584]], "sites_fractional": [["Ga", 0.9965, 0.4934, 0.6261], ["Ga", 0.1573, 0.8258, 0.6284], ["Ga", 0.9951, 0.9963, 0.6294], ["Ga", 0.1658, 0.3309, 0.6278], ["Ga", 0.3286, 0.6624, 0.6294], ["Ga", 0.3246, 0.1637, 0.632], ["Ga", 0.4945, 0.4931, 0.6279], ["Ga", 0.6669, 0.8302, 0.63], ["Ga", 0.4892, 0.002, 0.6304], ["Ga", 0.6665, 0.3256, 0.6262], ["Ga", 0.8278, 0.6608, 0.6298], ["Ga", 0.826, 0.1593, 0.6308], ["N", 0.1648, 0.6639, 0.614], ["N", 0.3211, 0.9966, 0.6155], ["N", 0.1623, 0.1624, 0.6148], ["N", 0.3315, 0.4984, 0.6144], ["N", 0.4977, 0.8344, 0.6172], ["N", 0.4943, 0.3254, 0.6156], ["N", 0.6624, 0.66, 0.6152], ["N", 0.8302, 0.9954, 0.6148], ["N", 0.6598, 0.1564, 0.6138], ["N", 0.8305, 0.4977, 0.6136], ["N", 0.9922, 0.8281, 0.6154], ["N", 0.9962, 0.3264, 0.6147], ["Ga", 0.1671, 0.6668, 0.5705], ["Ga", 0.332, 0.0002, 0.5713], ["Ga", 0.1665, 0.1657, 0.5711], ["Ga", 0.3331, 0.5002, 0.5706], ["Ga", 0.5003, 0.8342, 0.5721], ["Ga", 0.4986, 0.3317, 0.5712], ["Ga", 0.6666, 0.6661, 0.5711], ["Ga", 0.8331, 0.9997, 0.5712], ["Ga", 0.6661, 0.1645, 0.5706], ["Ga", 0.8331, 0.5004, 0.5702], ["Ga", 0.9989, 0.8328, 0.5711], ["Ga", 0.9992, 0.3317, 0.5708], ["N", 0.0, 0.5, 0.5567], ["N", 0.1667, 0.8333, 0.5567], ["N", 0.0, 0.0, 0.5567], ["N", 0.1667, 0.3333, 0.5567], ["N", 0.3333, 0.6667, 0.5567], ["N", 0.3333, 0.1667, 0.5567], ["N", 0.5, 0.5, 0.5567], ["N", 0.6667, 0.8333, 0.5567], ["N", 0.5, 0.0, 0.5567], ["N", 0.6667, 0.3333, 0.5567], ["N", 0.8333, 0.6667, 0.5567], ["N", 0.8333, 0.1667, 0.5567], ["Ga", 0.0, 0.5, 0.5128], ["Ga", 0.1667, 0.8333, 0.5128], ["Ga", 0.0, 0.0, 0.5128], ["Ga", 0.1667, 0.3333, 0.5128], ["Ga", 0.3333, 0.6667, 0.5128], ["Ga", 0.3333, 0.1667, 0.5128], ["Ga", 0.5, 0.5, 0.5128], ["Ga", 0.6667, 0.8333, 0.5128], ["Ga", 0.5, 0.0, 0.5128], ["Ga", 0.6667, 0.3333, 0.5128], ["Ga", 0.8333, 0.6667, 0.5128], ["Ga", 0.8333, 0.1667, 0.5128], ["N", 0.1667, 0.6667, 0.4985], ["N", 0.3333, 1.0, 0.4985], ["N", 0.1667, 0.1667, 0.4985], ["N", 0.3333, 0.5, 0.4985], ["N", 0.5, 0.8333, 0.4985], ["N", 0.5, 0.3333, 0.4985], ["N", 0.6667, 0.6667, 0.4985], ["N", 0.8333, 1.0, 0.4985], ["N", 0.6667, 0.1667, 0.4985], ["N", 0.8333, 0.5, 0.4985], ["N", 0.0, 0.8333, 0.4985], ["N", 1.0, 0.3333, 0.4985], ["Ga", 0.1667, 0.6667, 0.4546], ["Ga", 0.3333, 1.0, 0.4546], ["Ga", 0.1667, 0.1667, 0.4546], ["Ga", 0.3333, 0.5, 0.4546], ["Ga", 0.5, 0.8333, 0.4546], ["Ga", 0.5, 0.3333, 0.4546], ["Ga", 0.6667, 0.6667, 0.4546], ["Ga", 0.8333, 1.0, 0.4546], ["Ga", 0.6667, 0.1667, 0.4546], ["Ga", 0.8333, 0.5, 0.4546], ["Ga", 0.0, 0.8333, 0.4546], ["Ga", 1.0, 0.3333, 0.4546], ["N", 0.0, 0.5, 0.4402], ["N", 0.1667, 0.8333, 0.4402], ["N", 0.0, 0.0, 0.4402], ["N", 0.1667, 0.3333, 0.4402], ["N", 0.3333, 0.6667, 0.4402], ["N", 0.3333, 0.1667, 0.4402], ["N", 0.5, 0.5, 0.4402], ["N", 0.6667, 0.8333, 0.4402], ["N", 0.5, 0.0, 0.4402], ["N", 0.6667, 0.3333, 0.4402], ["N", 0.8333, 0.6667, 0.4402], ["N", 0.8333, 0.1667, 0.4402], ["Ga", 0.0, 0.5, 0.3963], ["Ga", 0.1667, 0.8333, 0.3963], ["Ga", 0.0, 0.0, 0.3963], ["Ga", 0.1667, 0.3333, 0.3963], ["Ga", 0.3333, 0.6667, 0.3963], ["Ga", 0.3333, 0.1667, 0.3963], ["Ga", 0.5, 0.5, 0.3963], ["Ga", 0.6667, 0.8333, 0.3963], ["Ga", 0.5, 0.0, 0.3963], ["Ga", 0.6667, 0.3333, 0.3963], ["Ga", 0.8333, 0.6667, 0.3963], ["Ga", 0.8333, 0.1667, 0.3963], ["N", 0.1667, 0.6667, 0.3819], ["N", 0.3333, 1.0, 0.3819], ["N", 0.1667, 0.1667, 0.3819], ["N", 0.3333, 0.5, 0.3819], ["N", 0.5, 0.8333, 0.3819], ["N", 0.5, 0.3333, 0.3819], ["N", 0.6667, 0.6667, 0.3819], ["N", 0.8333, 1.0, 0.3819], ["N", 0.6667, 0.1667, 0.3819], ["N", 0.8333, 0.5, 0.3819], ["N", 0.0, 0.8333, 0.3819], ["N", 1.0, 0.3333, 0.3819], ["H", 0.3333, 1.0, 0.3591], ["H", 0.1667, 0.1667, 0.3591], ["H", 0.3333, 0.5, 0.3591], ["H", 0.5, 0.8333, 0.3591], ["H", 0.6667, 0.6667, 0.3591], ["H", 0.6667, 0.1667, 0.3591], ["H", 0.8333, 0.5, 0.3591], ["H", 0.0, 0.8333, 0.3591], ["H", 1.0, 0.3333, 0.3591], ["Ga", 0.0049, 0.5023, 0.0001], ["Ga", 0.1761, 0.8444, 0.9999], ["Ga", 0.0056, 0.0073, 0.0026], ["Ga", 0.1749, 0.3418, 0.0015], ["Ga", 0.3445, 0.6704, 0.0005], ["Ga", 0.339, 0.1748, 0.9995], ["Ga", 0.5062, 0.5063, 0.9985], ["Ga", 0.671, 0.8405, 0.0006], ["Ga", 0.5003, 0.0044, 0.0004], ["Ga", 0.6675, 0.3414, 0.0008], ["Ga", 0.8457, 0.6786, 0.0023], ["Ga", 0.8444, 0.1724, 0.0013], ["N", 0.1746, 0.6738, 0.0122], ["N", 0.3376, 0.009, 0.0152], ["N", 0.1726, 0.1729, 0.0141], ["N", 0.342, 0.5058, 0.0158], ["N", 0.5047, 0.8397, 0.0146], ["N", 0.5023, 0.339, 0.0151], ["N", 0.6744, 0.675, 0.014], ["N", 0.8379, 0.0046, 0.0157], ["N", 0.6729, 0.1727, 0.0124], ["N", 0.8383, 0.5058, 0.0143], ["N", 0.0108, 0.843, 0.0159], ["N", 0.006, 0.3382, 0.0156], ["Ga", 0.168, 0.6678, 0.0576], ["Ga", 0.3336, 0.0013, 0.0585], ["Ga", 0.1682, 0.1678, 0.0584], ["Ga", 0.335, 0.5008, 0.0587], ["Ga", 0.5005, 0.8339, 0.0584], ["Ga", 0.4999, 0.3342, 0.0584], ["Ga", 0.6669, 0.6672, 0.058], ["Ga", 0.8335, 0.0001, 0.0591], ["Ga", 0.6674, 0.1674, 0.0578], ["Ga", 0.834, 0.5004, 0.0584], ["Ga", 0.0017, 0.8345, 0.0592], ["Ga", 0.0009, 0.3339, 0.0589], ["N", 0.0, 0.5, 0.0726], ["N", 0.1667, 0.8333, 0.0726], ["N", 0.0, 0.0, 0.0726], ["N", 0.1667, 0.3333, 0.0726], ["N", 0.3333, 0.6667, 0.0726], ["N", 0.3333, 0.1667, 0.0726], ["N", 0.5, 0.5, 0.0726], ["N", 0.6667, 0.8333, 0.0726], ["N", 0.5, 0.0, 0.0726], ["N", 0.6667, 0.3333, 0.0726], ["N", 0.8333, 0.6667, 0.0726], ["N", 0.8333, 0.1667, 0.0726], ["Ga", 0.0, 0.5, 0.1165], ["Ga", 0.1667, 0.8333, 0.1165], ["Ga", 0.0, 0.0, 0.1165], ["Ga", 0.1667, 0.3333, 0.1165], ["Ga", 0.3333, 0.6667, 0.1165], ["Ga", 0.3333, 0.1667, 0.1165], ["Ga", 0.5, 0.5, 0.1165], ["Ga", 0.6667, 0.8333, 0.1165], ["Ga", 0.5, 0.0, 0.1165], ["Ga", 0.6667, 0.3333, 0.1165], ["Ga", 0.8333, 0.6667, 0.1165], ["Ga", 0.8333, 0.1667, 0.1165], ["N", 0.1667, 0.6667, 0.1309], ["N", 0.3333, 1.0, 0.1309], ["N", 0.1667, 0.1667, 0.1309], ["N", 0.3333, 0.5, 0.1309], ["N", 0.5, 0.8333, 0.1309], ["N", 0.5, 0.3333, 0.1309], ["N", 0.6667, 0.6667, 0.1309], ["N", 0.8333, 1.0, 0.1309], ["N", 0.6667, 0.1667, 0.1309], ["N", 0.8333, 0.5, 0.1309], ["N", 0.0, 0.8333, 0.1309], ["N", 1.0, 0.3333, 0.1309], ["Ga", 0.1667, 0.6667, 0.1748], ["Ga", 0.3333, 1.0, 0.1748], ["Ga", 0.1667, 0.1667, 0.1748], ["Ga", 0.3333, 0.5, 0.1748], ["Ga", 0.5, 0.8333, 0.1748], ["Ga", 0.5, 0.3333, 0.1748], ["Ga", 0.6667, 0.6667, 0.1748], ["Ga", 0.8333, 1.0, 0.1748], ["Ga", 0.6667, 0.1667, 0.1748], ["Ga", 0.8333, 0.5, 0.1748], ["Ga", 0.0, 0.8333, 0.1748], ["Ga", 1.0, 0.3333, 0.1748], ["N", 0.0, 0.5, 0.1891], ["N", 0.1667, 0.8333, 0.1891], ["N", 0.0, 0.0, 0.1891], ["N", 0.1667, 0.3333, 0.1891], ["N", 0.3333, 0.6667, 0.1891], ["N", 0.3333, 0.1667, 0.1891], ["N", 0.5, 0.5, 0.1891], ["N", 0.6667, 0.8333, 0.1891], ["N", 0.5, 0.0, 0.1891], ["N", 0.6667, 0.3333, 0.1891], ["N", 0.8333, 0.6667, 0.1891], ["N", 0.8333, 0.1667, 0.1891], ["Ga", 0.0, 0.5, 0.233], ["Ga", 0.1667, 0.8333, 0.233], ["Ga", 0.0, 0.0, 0.233], ["Ga", 0.1667, 0.3333, 0.233], ["Ga", 0.3333, 0.6667, 0.233], ["Ga", 0.3333, 0.1667, 0.233], ["Ga", 0.5, 0.5, 0.233], ["Ga", 0.6667, 0.8333, 0.233], ["Ga", 0.5, 0.0, 0.233], ["Ga", 0.6667, 0.3333, 0.233], ["Ga", 0.8333, 0.6667, 0.233], ["Ga", 0.8333, 0.1667, 0.233], ["N", 0.1667, 0.6667, 0.2474], ["N", 0.3333, 1.0, 0.2474], ["N", 0.1667, 0.1667, 0.2474], ["N", 0.3333, 0.5, 0.2474], ["N", 0.5, 0.8333, 0.2474], ["N", 0.5, 0.3333, 0.2474], ["N", 0.6667, 0.6667, 0.2474], ["N", 0.8333, 1.0, 0.2474], ["N", 0.6667, 0.1667, 0.2474], ["N", 0.8333, 0.5, 0.2474], ["N", 0.0, 0.8333, 0.2474], ["N", 1.0, 0.3333, 0.2474], ["H", 0.3333, 1.0, 0.2702], ["H", 0.1667, 0.1667, 0.2702], ["H", 0.3333, 0.5, 0.2702], ["H", 0.5, 0.8333, 0.2702], ["H", 0.6667, 0.6667, 0.2702], ["H", 0.6667, 0.1667, 0.2702], ["H", 0.8333, 0.5, 0.2702], ["H", 0.0, 0.8333, 0.2702], ["H", 1.0, 0.3333, 0.2702], ["O", 0.9224, 0.439, 0.8449], ["N", 0.1265, 0.2904, 0.8066], ["Be", 0.2586, 0.5078, 0.9465], ["Lu", 0.7478, 0.3463, 0.8146], ["N", 0.0265, 0.7399, 0.7468], ["O", 0.4402, 0.0269, 0.6707], ["Be", 0.4532, 0.574, 0.7653], ["O", 0.7256, 0.0629, 0.7386], ["N", 0.219, 0.5533, 0.8347], ["O", 0.8711, 0.1572, 0.959], ["O", 0.6518, 0.353, 0.9588], ["O", 0.0005, 0.5058, 0.6678], ["Be", 0.1228, 0.1488, 0.7933], ["Lu", 0.1674, 0.3058, 0.7488], ["O", 0.5364, 0.7096, 0.9119], ["O", 0.4261, 0.8304, 0.8511], ["O", 0.1802, 0.3239, 0.6697], ["O", 0.1927, 0.3651, 0.9611], ["Lu", 0.3495, 0.6115, 0.8756], ["O", 0.051, 0.1933, 0.8704], ["Lu", 0.5278, 0.8959, 0.9281], ["Lu", 0.5377, 0.8679, 0.7502], ["O", 0.3008, 0.5405, 0.776], ["O", 0.7657, 0.9153, 0.8827], ["Lu", 0.7971, 0.2919, 0.9368], ["O", 0.8971, 0.7166, 0.961], ["Be", 0.0432, 0.2212, 0.8372], ["O", 0.7053, 0.487, 0.7355], ["O", 0.8637, 0.2782, 0.7815], ["O", 0.5224, 0.5031, 0.7832], ["Lu", 0.6014, 0.5562, 0.8278], ["O", 0.105, 0.4638, 0.7352], ["Be", 0.194, 0.9955, 0.8362], ["Be", 0.235, 0.5929, 0.7482], ["Lu", 0.0924, 0.6214, 0.9236], ["Lu", 0.2765, 0.728, 0.8046], ["O", 0.4543, 0.5, 0.8639], ["O", 0.2541, 0.9689, 0.717], ["O", 0.6292, 0.7647, 0.8327], ["Be", 0.4951, 0.6251, 0.9424], ["O", 0.8553, 0.491, 0.9148], ["O", 0.5399, 0.8931, 0.7022], ["Be", 0.2147, 0.8448, 0.7483], ["O", 0.9756, 0.9845, 0.96], ["O", 0.706, 0.6299, 0.8937], ["O", 0.4846, 0.4783, 0.6708], ["Lu", 0.7962, 0.1252, 0.8721], ["Be", 0.2309, 0.0434, 0.7814], ["Lu", 0.8499, 0.9044, 0.8369], ["O", 0.3289, 0.6591, 0.6709], ["N", 0.5233, 0.5069, 0.9564], ["O", 0.6908, 0.8049, 0.6704], ["O", 0.1587, 0.8254, 0.8344], ["O", 0.8718, 0.8782, 0.7322], ["O", 0.1956, 0.1687, 0.9094], ["O", 0.2618, 0.1849, 0.7691], ["O", 0.0576, 0.5868, 0.796], ["O", 0.2826, 0.9387, 0.78], ["Be", 0.9041, 0.9502, 0.7636], ["O", 0.3661, 0.1833, 0.9573], ["O", 0.3519, 0.0484, 0.9106], ["O", 0.1195, 0.7811, 0.6706], ["O", 0.8884, 0.731, 0.8431], ["Lu", 0.8462, 0.5494, 0.8708], ["O", 0.5635, 0.2271, 0.7858], ["O", 0.0591, 0.7342, 0.8878], ["O", 0.3529, 0.3823, 0.7214], ["Lu", 0.9966, 0.7527, 0.7975], ["Lu", 0.5046, 0.6721, 0.6937], ["Lu", 0.0342, 0.8622, 0.7067], ["Lu", 0.9257, 0.5057, 0.7538], ["O", 0.6827, 0.3141, 0.6665], ["O", 0.8263, 0.3183, 0.7243], ["Be", 0.0333, 0.8109, 0.8604], ["Lu", 0.4764, 0.0493, 0.8112], ["Lu", 0.643, 0.142, 0.6969], ["O", 0.376, 0.6513, 0.9593], ["O", 0.1707, 0.887, 0.9579], ["N", 0.8218, 0.154, 0.6723], ["N", 0.555, 0.6886, 0.7415], ["O", 0.7986, 0.5492, 0.7925], ["O", 0.2977, 0.1824, 0.6752], ["O", 0.9836, 0.1049, 0.7719], ["O", 0.8834, 0.1132, 0.8269], ["O", 0.3161, 0.7671, 0.9092], ["O", 0.6475, 0.1511, 0.8427], ["Be", 0.331, 0.1795, 0.9195], ["O", 0.5109, 0.8798, 0.7983], ["Be", 0.9444, 0.1983, 0.7948], ["Lu", 0.3197, 0.8242, 0.6948], ["O", 0.0082, 0.0062, 0.6717], ["Be", 0.337, 0.0142, 0.9465], ["Be", 0.2247, 0.4543, 0.8086], ["O", 0.6867, 0.8845, 0.9594], ["Be", 0.546, 0.4534, 0.8821], ["N", 0.3026, 0.7569, 0.7436], ["Be", 0.0186, 0.8694, 0.9554], ["Be", 0.842, 0.002, 0.9565], ["Be", 0.3664, 0.1079, 0.696], ["Be", 0.6766, 0.758, 0.8938], ["O", 0.0891, 0.9732, 0.864], ["Lu", 0.8164, 0.9885, 0.6988], ["O", 0.2023, 0.4961, 0.9135], ["O", 0.8467, 0.6375, 0.6729], ["Be", 0.8039, 0.213, 0.7502], ["O", 0.6372, 0.1069, 0.9063], ["Lu", 0.2818, 0.8827, 0.8773], ["Lu", 0.5329, 0.1987, 0.8778], ["O", 0.4918, 0.3318, 0.9096], ["Lu", 0.7338, 0.669, 0.7568], ["Lu", 0.9955, 0.3412, 0.6932], ["Lu", 0.7309, 0.5649, 0.9367], ["Be", 0.0592, 0.5132, 0.8276], ["Be", 0.1192, 0.1077, 0.8803], ["O", 0.3579, 0.0754, 0.8465], ["Lu", 0.6495, 0.4468, 0.691], ["Be", 0.1152, 0.1631, 0.683], ["O", 0.5031, 0.2237, 0.7134], ["N", 0.6354, 0.4058, 0.8547], ["Be", 0.4979, 0.3415, 0.9472], ["O", 0.1218, 0.014, 0.8072], ["O", 0.8491, 0.8376, 0.7893], ["O", 0.9974, 0.4765, 0.9597], ["O", 0.9143, 0.2832, 0.9022], ["Lu", 0.4846, 0.3157, 0.7543], ["Be", 0.9854, 0.6318, 0.6724], ["Lu", 0.081, 0.2692, 0.9206], ["Be", 0.3356, 0.3498, 0.686], ["O", 0.0428, 0.1774, 0.7128], ["O", 0.4519, 0.9819, 0.9606], ["Be", 0.5382, 0.8312, 0.8292]]}, "structure_after_r2scan": {"lattice_angstrom": [[9.567, 5.524, 0.0], [-9.567, 5.524, 0.0], [0.0, 0.0, 44.584]], "sites_fractional": [["Ga", 0.9968, 0.4941, 0.6264], ["Ga", 0.1573, 0.8262, 0.6286], ["Ga", 0.9962, 0.997, 0.6296], ["Ga", 0.1651, 0.3298, 0.628], ["Ga", 0.3283, 0.6632, 0.6293], ["Ga", 0.3278, 0.1647, 0.6315], ["Ga", 0.4942, 0.4936, 0.6279], ["Ga", 0.6666, 0.8297, 0.6299], ["Ga", 0.4903, 0.0016, 0.6301], ["Ga", 0.6674, 0.3262, 0.6265], ["Ga", 0.8271, 0.6606, 0.6298], ["Ga", 0.8256, 0.1589, 0.6313], ["N", 0.1644, 0.6644, 0.6139], ["N", 0.3215, 0.9962, 0.6152], ["N", 0.1633, 0.1624, 0.6147], ["N", 0.3304, 0.498, 0.6145], ["N", 0.4981, 0.8341, 0.6167], ["N", 0.4963, 0.3273, 0.6151], ["N", 0.6621, 0.66, 0.6149], ["N", 0.8307, 0.9953, 0.6149], ["N", 0.6606, 0.1574, 0.6137], ["N", 0.8313, 0.4982, 0.6135], ["N", 0.9921, 0.8286, 0.6154], ["N", 0.9964, 0.3271, 0.6149], ["Ga", 0.167, 0.6669, 0.5706], ["Ga", 0.3319, 0.0001, 0.5714], ["Ga", 0.1665, 0.1657, 0.5712], ["Ga", 0.3328, 0.5, 0.5708], ["Ga", 0.5004, 0.8343, 0.5721], ["Ga", 0.499, 0.332, 0.5712], ["Ga", 0.6667, 0.6661, 0.5711], ["Ga", 0.8332, 0.9998, 0.5715], ["Ga", 0.6662, 0.1647, 0.5708], ["Ga", 0.8331, 0.5004, 0.5704], ["Ga", 0.9988, 0.833, 0.5713], ["Ga", 0.9991, 0.3317, 0.5711], ["N", 0.0, 0.5, 0.5567], ["N", 0.1667, 0.8333, 0.5567], ["N", 0.0, 0.0, 0.5567], ["N", 0.1667, 0.3333, 0.5567], ["N", 0.3333, 0.6667, 0.5567], ["N", 0.3333, 0.1667, 0.5567], ["N", 0.5, 0.5, 0.5567], ["N", 0.6667, 0.8333, 0.5567], ["N", 0.5, 0.0, 0.5567], ["N", 0.6667, 0.3333, 0.5567], ["N", 0.8333, 0.6667, 0.5567], ["N", 0.8333, 0.1667, 0.5567], ["Ga", 0.0, 0.5, 0.5128], ["Ga", 0.1667, 0.8333, 0.5128], ["Ga", 0.0, 0.0, 0.5128], ["Ga", 0.1667, 0.3333, 0.5128], ["Ga", 0.3333, 0.6667, 0.5128], ["Ga", 0.3333, 0.1667, 0.5128], ["Ga", 0.5, 0.5, 0.5128], ["Ga", 0.6667, 0.8333, 0.5128], ["Ga", 0.5, 0.0, 0.5128], ["Ga", 0.6667, 0.3333, 0.5128], ["Ga", 0.8333, 0.6667, 0.5128], ["Ga", 0.8333, 0.1667, 0.5128], ["N", 0.1667, 0.6667, 0.4985], ["N", 0.3333, 1.0, 0.4985], ["N", 0.1667, 0.1667, 0.4985], ["N", 0.3333, 0.5, 0.4985], ["N", 0.5, 0.8333, 0.4985], ["N", 0.5, 0.3333, 0.4985], ["N", 0.6667, 0.6667, 0.4985], ["N", 0.8333, 1.0, 0.4985], ["N", 0.6667, 0.1667, 0.4985], ["N", 0.8333, 0.5, 0.4985], ["N", 0.0, 0.8333, 0.4985], ["N", 1.0, 0.3333, 0.4985], ["Ga", 0.1667, 0.6667, 0.4546], ["Ga", 0.3333, 1.0, 0.4546], ["Ga", 0.1667, 0.1667, 0.4546], ["Ga", 0.3333, 0.5, 0.4546], ["Ga", 0.5, 0.8333, 0.4546], ["Ga", 0.5, 0.3333, 0.4546], ["Ga", 0.6667, 0.6667, 0.4546], ["Ga", 0.8333, 1.0, 0.4546], ["Ga", 0.6667, 0.1667, 0.4546], ["Ga", 0.8333, 0.5, 0.4546], ["Ga", 0.0, 0.8333, 0.4546], ["Ga", 1.0, 0.3333, 0.4546], ["N", 0.0, 0.5, 0.4402], ["N", 0.1667, 0.8333, 0.4402], ["N", 0.0, 0.0, 0.4402], ["N", 0.1667, 0.3333, 0.4402], ["N", 0.3333, 0.6667, 0.4402], ["N", 0.3333, 0.1667, 0.4402], ["N", 0.5, 0.5, 0.4402], ["N", 0.6667, 0.8333, 0.4402], ["N", 0.5, 0.0, 0.4402], ["N", 0.6667, 0.3333, 0.4402], ["N", 0.8333, 0.6667, 0.4402], ["N", 0.8333, 0.1667, 0.4402], ["Ga", 0.0, 0.5, 0.3963], ["Ga", 0.1667, 0.8333, 0.3963], ["Ga", 0.0, 0.0, 0.3963], ["Ga", 0.1667, 0.3333, 0.3963], ["Ga", 0.3333, 0.6667, 0.3963], ["Ga", 0.3333, 0.1667, 0.3963], ["Ga", 0.5, 0.5, 0.3963], ["Ga", 0.6667, 0.8333, 0.3963], ["Ga", 0.5, 0.0, 0.3963], ["Ga", 0.6667, 0.3333, 0.3963], ["Ga", 0.8333, 0.6667, 0.3963], ["Ga", 0.8333, 0.1667, 0.3963], ["N", 0.1667, 0.6667, 0.3819], ["N", 0.3333, 1.0, 0.3819], ["N", 0.1667, 0.1667, 0.3819], ["N", 0.3333, 0.5, 0.3819], ["N", 0.5, 0.8333, 0.3819], ["N", 0.5, 0.3333, 0.3819], ["N", 0.6667, 0.6667, 0.3819], ["N", 0.8333, 1.0, 0.3819], ["N", 0.6667, 0.1667, 0.3819], ["N", 0.8333, 0.5, 0.3819], ["N", 0.0, 0.8333, 0.3819], ["N", 1.0, 0.3333, 0.3819], ["H", 0.3333, 1.0, 0.3591], ["H", 0.1667, 0.1667, 0.3591], ["H", 0.3333, 0.5, 0.3591], ["H", 0.5, 0.8333, 0.3591], ["H", 0.6667, 0.6667, 0.3591], ["H", 0.6667, 0.1667, 0.3591], ["H", 0.8333, 0.5, 0.3591], ["H", 0.0, 0.8333, 0.3591], ["H", 1.0, 0.3333, 0.3591], ["Ga", 0.0042, 0.5021, 0.998], ["Ga", 0.1742, 0.8432, 0.9998], ["Ga", 0.0039, 0.0049, 0.0024], ["Ga", 0.1736, 0.3399, 0.0024], ["Ga", 0.343, 0.6677, 0.9994], ["Ga", 0.3374, 0.1714, 0.9991], ["Ga", 0.5046, 0.5029, 0.9974], ["Ga", 0.6677, 0.837, 0.0007], ["Ga", 0.4982, 0.0007, 0.0008], ["Ga", 0.6654, 0.3387, 0.0004], ["Ga", 0.8444, 0.6772, 0.0021], ["Ga", 0.8432, 0.1703, 0.0014], ["N", 0.1735, 0.6719, 0.0117], ["N", 0.337, 0.0073, 0.0156], ["N", 0.1712, 0.1701, 0.0142], ["N", 0.3419, 0.5048, 0.0156], ["N", 0.5023, 0.8362, 0.0148], ["N", 0.5006, 0.3366, 0.0148], ["N", 0.6722, 0.6719, 0.0138], ["N", 0.8361, 0.0022, 0.0157], ["N", 0.6716, 0.1704, 0.0125], ["N", 0.8375, 0.504, 0.0138], ["N", 0.0088, 0.8414, 0.0163], ["N", 0.0046, 0.3381, 0.0152], ["Ga", 0.1678, 0.6674, 0.057], ["Ga", 0.3334, 0.0013, 0.0585], ["Ga", 0.1681, 0.1672, 0.0583], ["Ga", 0.3355, 0.5011, 0.0584], ["Ga", 0.4999, 0.8333, 0.0583], ["Ga", 0.4994, 0.3341, 0.0581], ["Ga", 0.6664, 0.6667, 0.0578], ["Ga", 0.8333, 0.9998, 0.059], ["Ga", 0.6671, 0.1672, 0.0576], ["Ga", 0.8341, 0.5003, 0.0579], ["Ga", 0.0014, 0.8343, 0.0592], ["Ga", 0.0006, 0.3344, 0.0585], ["N", 0.0, 0.5, 0.0726], ["N", 0.1667, 0.8333, 0.0726], ["N", 0.0, 0.0, 0.0726], ["N", 0.1667, 0.3333, 0.0726], ["N", 0.3333, 0.6667, 0.0726], ["N", 0.3333, 0.1667, 0.0726], ["N", 0.5, 0.5, 0.0726], ["N", 0.6667, 0.8333, 0.0726], ["N", 0.5, 0.0, 0.0726], ["N", 0.6667, 0.3333, 0.0726], ["N", 0.8333, 0.6667, 0.0726], ["N", 0.8333, 0.1667, 0.0726], ["Ga", 0.0, 0.5, 0.1165], ["Ga", 0.1667, 0.8333, 0.1165], ["Ga", 0.0, 0.0, 0.1165], ["Ga", 0.1667, 0.3333, 0.1165], ["Ga", 0.3333, 0.6667, 0.1165], ["Ga", 0.3333, 0.1667, 0.1165], ["Ga", 0.5, 0.5, 0.1165], ["Ga", 0.6667, 0.8333, 0.1165], ["Ga", 0.5, 0.0, 0.1165], ["Ga", 0.6667, 0.3333, 0.1165], ["Ga", 0.8333, 0.6667, 0.1165], ["Ga", 0.8333, 0.1667, 0.1165], ["N", 0.1667, 0.6667, 0.1309], ["N", 0.3333, 1.0, 0.1309], ["N", 0.1667, 0.1667, 0.1309], ["N", 0.3333, 0.5, 0.1309], ["N", 0.5, 0.8333, 0.1309], ["N", 0.5, 0.3333, 0.1309], ["N", 0.6667, 0.6667, 0.1309], ["N", 0.8333, 1.0, 0.1309], ["N", 0.6667, 0.1667, 0.1309], ["N", 0.8333, 0.5, 0.1309], ["N", 0.0, 0.8333, 0.1309], ["N", 1.0, 0.3333, 0.1309], ["Ga", 0.1667, 0.6667, 0.1748], ["Ga", 0.3333, 1.0, 0.1748], ["Ga", 0.1667, 0.1667, 0.1748], ["Ga", 0.3333, 0.5, 0.1748], ["Ga", 0.5, 0.8333, 0.1748], ["Ga", 0.5, 0.3333, 0.1748], ["Ga", 0.6667, 0.6667, 0.1748], ["Ga", 0.8333, 1.0, 0.1748], ["Ga", 0.6667, 0.1667, 0.1748], ["Ga", 0.8333, 0.5, 0.1748], ["Ga", 0.0, 0.8333, 0.1748], ["Ga", 1.0, 0.3333, 0.1748], ["N", 0.0, 0.5, 0.1891], ["N", 0.1667, 0.8333, 0.1891], ["N", 0.0, 0.0, 0.1891], ["N", 0.1667, 0.3333, 0.1891], ["N", 0.3333, 0.6667, 0.1891], ["N", 0.3333, 0.1667, 0.1891], ["N", 0.5, 0.5, 0.1891], ["N", 0.6667, 0.8333, 0.1891], ["N", 0.5, 0.0, 0.1891], ["N", 0.6667, 0.3333, 0.1891], ["N", 0.8333, 0.6667, 0.1891], ["N", 0.8333, 0.1667, 0.1891], ["Ga", 0.0, 0.5, 0.233], ["Ga", 0.1667, 0.8333, 0.233], ["Ga", 0.0, 0.0, 0.233], ["Ga", 0.1667, 0.3333, 0.233], ["Ga", 0.3333, 0.6667, 0.233], ["Ga", 0.3333, 0.1667, 0.233], ["Ga", 0.5, 0.5, 0.233], ["Ga", 0.6667, 0.8333, 0.233], ["Ga", 0.5, 0.0, 0.233], ["Ga", 0.6667, 0.3333, 0.233], ["Ga", 0.8333, 0.6667, 0.233], ["Ga", 0.8333, 0.1667, 0.233], ["N", 0.1667, 0.6667, 0.2474], ["N", 0.3333, 1.0, 0.2474], ["N", 0.1667, 0.1667, 0.2474], ["N", 0.3333, 0.5, 0.2474], ["N", 0.5, 0.8333, 0.2474], ["N", 0.5, 0.3333, 0.2474], ["N", 0.6667, 0.6667, 0.2474], ["N", 0.8333, 1.0, 0.2474], ["N", 0.6667, 0.1667, 0.2474], ["N", 0.8333, 0.5, 0.2474], ["N", 0.0, 0.8333, 0.2474], ["N", 1.0, 0.3333, 0.2474], ["H", 0.3333, 1.0, 0.2702], ["H", 0.1667, 0.1667, 0.2702], ["H", 0.3333, 0.5, 0.2702], ["H", 0.5, 0.8333, 0.2702], ["H", 0.6667, 0.6667, 0.2702], ["H", 0.6667, 0.1667, 0.2702], ["H", 0.8333, 0.5, 0.2702], ["H", 0.0, 0.8333, 0.2702], ["H", 1.0, 0.3333, 0.2702], ["O", 0.9163, 0.4303, 0.8463], ["N", 0.1294, 0.2846, 0.8072], ["Be", 0.2724, 0.4966, 0.9457], ["Lu", 0.7455, 0.3389, 0.8143], ["N", 0.0274, 0.7367, 0.7467], ["O", 0.4463, 0.0268, 0.6698], ["Be", 0.4499, 0.5706, 0.766], ["O", 0.7241, 0.0599, 0.7393], ["N", 0.2123, 0.5448, 0.8365], ["O", 0.8654, 0.1498, 0.9593], ["O", 0.6477, 0.3446, 0.9587], ["O", 0.999, 0.5066, 0.668], ["Be", 0.1241, 0.1436, 0.7938], ["Lu", 0.166, 0.3017, 0.7495], ["O", 0.5432, 0.7097, 0.9111], ["O", 0.4217, 0.8241, 0.8519], ["O", 0.1742, 0.318, 0.6699], ["O", 0.1931, 0.3578, 0.9622], ["Lu", 0.3569, 0.6053, 0.8753], ["O", 0.0486, 0.1798, 0.8712], ["Lu", 0.5126, 0.8819, 0.9272], ["Lu", 0.5349, 0.8634, 0.7511], ["O", 0.2997, 0.539, 0.7771], ["O", 0.7705, 0.9253, 0.883], ["Lu", 0.7838, 0.2753, 0.937], ["O", 0.8949, 0.7174, 0.9615], ["Be", 0.0474, 0.2133, 0.8378], ["O", 0.7055, 0.4857, 0.7351], ["O", 0.8641, 0.2725, 0.7822], ["O", 0.5195, 0.4981, 0.7828], ["Lu", 0.6012, 0.5514, 0.8271], ["O", 0.1047, 0.4623, 0.7359], ["Be", 0.1901, 0.9822, 0.8369], ["Be", 0.234, 0.5902, 0.7493], ["Lu", 0.0647, 0.5452, 0.9133], ["Lu", 0.2725, 0.7202, 0.8066], ["O", 0.4474, 0.4844, 0.8622], ["O", 0.2559, 0.9771, 0.7146], ["O", 0.6228, 0.7565, 0.8346], ["Be", 0.5044, 0.6276, 0.9418], ["O", 0.8272, 0.4618, 0.9126], ["O", 0.5416, 0.8934, 0.7028], ["Be", 0.2066, 0.8261, 0.7508], ["O", 0.9709, 0.9835, 0.9599], ["O", 0.741, 0.6613, 0.8955], ["O", 0.4805, 0.48, 0.6704], ["Lu", 0.8102, 0.1363, 0.8723], ["Be", 0.2284, 0.0355, 0.7819], ["Lu", 0.846, 0.8979, 0.8379], ["O", 0.3269, 0.6634, 0.6705], ["N", 0.523, 0.5013, 0.9551], ["O", 0.6857, 0.8017, 0.6701], ["O", 0.1532, 0.8138, 0.8344], ["O", 0.8708, 0.8774, 0.7326], ["O", 0.186, 0.1403, 0.9106], ["O", 0.2608, 0.1771, 0.7692], ["O", 0.0531, 0.5791, 0.7967], ["O", 0.2766, 0.9282, 0.7806], ["Be", 0.9002, 0.9465, 0.7643], ["O", 0.3671, 0.1791, 0.9571], ["O", 0.3538, 0.0319, 0.9116], ["O", 0.1167, 0.7808, 0.6704], ["O", 0.8812, 0.721, 0.8417], ["Lu", 0.8281, 0.5413, 0.8704], ["O", 0.5614, 0.2194, 0.7857], ["O", 0.0469, 0.7059, 0.8861], ["O", 0.3489, 0.3735, 0.7211], ["Lu", 0.9932, 0.7476, 0.7978], ["Lu", 0.4987, 0.6699, 0.6939], ["Lu", 0.0379, 0.8663, 0.7075], ["Lu", 0.9243, 0.5031, 0.7541], ["O", 0.6835, 0.3156, 0.6666], ["O", 0.8248, 0.3146, 0.7252], ["Be", 0.0252, 0.7926, 0.8598], ["Lu", 0.4731, 0.0422, 0.8117], ["Lu", 0.6415, 0.1414, 0.6976], ["O", 0.381, 0.6465, 0.9586], ["O", 0.1707, 0.8995, 0.96], ["N", 0.8217, 0.1527, 0.6726], ["N", 0.5516, 0.6841, 0.7416], ["O", 0.7931, 0.5411, 0.7924], ["O", 0.3155, 0.1919, 0.6732], ["O", 0.9844, 0.1004, 0.7724], ["O", 0.886, 0.1096, 0.8274], ["O", 0.3019, 0.7375, 0.9082], ["O", 0.6484, 0.1437, 0.8427], ["Be", 0.329, 0.1645, 0.9192], ["O", 0.5075, 0.8721, 0.7991], ["Be", 0.946, 0.1937, 0.7956], ["Lu", 0.3209, 0.8292, 0.6954], ["O", 0.0065, 0.0077, 0.6719], ["Be", 0.3322, 0.006, 0.9478], ["Be", 0.2217, 0.4478, 0.8103], ["O", 0.6793, 0.8765, 0.9594], ["Be", 0.5102, 0.406, 0.8776], ["N", 0.3024, 0.7539, 0.7435], ["Be", 0.0175, 0.8694, 0.9552], ["Be", 0.8336, 0.9939, 0.9568], ["Be", 0.3682, 0.1132, 0.6955], ["Be", 0.6907, 0.7694, 0.8952], ["O", 0.0827, 0.9553, 0.8646], ["Lu", 0.805, 0.9816, 0.6999], ["O", 0.221, 0.4696, 0.9125], ["O", 0.8426, 0.635, 0.6723], ["Be", 0.8035, 0.2089, 0.751], ["O", 0.6451, 0.1024, 0.9067], ["Lu", 0.2666, 0.8614, 0.8788], ["Lu", 0.53, 0.1796, 0.8779], ["O", 0.475, 0.3119, 0.908], ["Lu", 0.7309, 0.666, 0.7565], ["Lu", 0.9922, 0.3432, 0.6942], ["Lu", 0.7359, 0.5645, 0.9361], ["Be", 0.0526, 0.5047, 0.8284], ["Be", 0.1104, 0.0876, 0.8812], ["O", 0.3531, 0.0615, 0.8476], ["Lu", 0.6427, 0.4443, 0.691], ["Be", 0.0936, 0.1625, 0.6837], ["O", 0.5048, 0.2236, 0.7136], ["N", 0.6205, 0.3883, 0.8541], ["Be", 0.4955, 0.3357, 0.9463], ["O", 0.1215, 0.0084, 0.808], ["O", 0.8439, 0.8328, 0.7897], ["O", 0.9933, 0.4746, 0.9576], ["O", 0.9356, 0.302, 0.9044], ["Lu", 0.4827, 0.3109, 0.7547], ["Be", 0.9825, 0.6323, 0.6727], ["Lu", 0.0809, 0.2479, 0.9232], ["Be", 0.3328, 0.3432, 0.6857], ["O", 0.034, 0.1769, 0.7139], ["O", 0.4468, 0.971, 0.9612], ["Be", 0.5353, 0.8273, 0.8305]]}, "definitions": "The barrier for holes is the channel's valence edge less the insulator's, and that for electrons is the insulator's conduction edge less the channel's. By our own rule, the glass's valence edge passes over one filled level for every 20 anions, which in oxides usually puts it 0.2 to 0.7 eV under the highest, and with nitrogen can put it further. Its conduction edge passes over up to as many empty levels that are spread over fewer than ten atoms.", "run_times": ["r²SCAN and HSE06 on the channel's crystal (4 atoms): 11 s on 16 vCPUs (Intel Xeon).", "melt, quench and vibrations of the glass with PET-MAD, 6 runs (118 atoms): 2,245 to 2,839 s each on 4 vCPUs (AMD EPYC).", "r²SCAN relaxation of the glass in the DFT code, 6 runs (118 atoms): 145 to 430 s each on 16 vCPUs (AMD EPYC, Intel Xeon).", "levels of the glass in the DFT code, once with HSE06 and twice with dielectric-dependent PBE0, 6 runs (118 atoms): 361 to 1,123 s each on 16 vCPUs (AMD EPYC, Intel Xeon).", "melt and quench of the insulator on the channel with PET-MAD, 10 runs (299 atoms): 792 to 2,206 s each on 16 vCPUs (AMD EPYC, Intel Xeon).", "r²SCAN relaxation of the stack in the DFT code, 10 runs (389 atoms): 479 to 1,383 s each on 16 vCPUs (AMD EPYC, Intel Xeon)."]}